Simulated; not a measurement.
{"formula": "Ca3V2Si3O12", "space_group": "P-1", "property": "orbital make-up of the electronic states", "method": {"name": "r²SCAN+U (U = 1 eV on V), with Löwdin's projections of the states", "program": "our DFT code", "known_error": "In our tests on eleven compounds of Cr to Ni, VASP's U, which acts on other orbitals than our DFT code's, gave the d states 1 to 9 points more of the valence edge, in one made the lowest empty state another band's, and moved the d states' centre up by up to 0.4 eV and the anion's p down by up to 0.6 in the five where those were compared, while another choice of orbitals often changes a share by 10 to 60% of itself."}, "notes": ["Our DFT code projects the states on free atoms' orbitals, made orthogonal by Löwdin's method, and our own script averages over energy, so counts and shares are approximate.", "A shell's centre is the mean energy of the middle 80% of its filled states, over all its element's atoms, and its marks are the means around their 10% and 90% points. Its count includes its share of the bonds, so a formally empty shell has one too.", "What a shell has below the lowest energy that is counted, as in the 2s bands of N, O and F, is left out, so its count can be short.", "Energies are from the valence-band top, and states are counted down to −12 eV. A shell may have gaps between its marks, so its centre is a mean and needn't be a level. Weight in a distant band can pull a mark far out, and the centre too.", "The U lowers the filled states of the shell that it acts on and raises the empty ones, so these figures depend on its size.", "The shares of the highest filled and the lowest empty state are means over any states that are degenerate with them. Those within 0.3 eV can differ, since a flatter band nearby can outweigh that state.", "The rest of the states lies in shells that aren't named, such as most elements' outer s, or in no orbital, as between the atoms. Most metals' empty p shells aren't projected on, so their neighbours' counts and shares take in part of that weight.", "The empty d shell of Ca is projected on for the shares, and not for the counts.", "The d shell of Ca is wide enough to take in part of the neighbours' states, so its weight in the filled states can be too high.", "The remaining notes are on the crystal's structure and ground state.", "In our tests on oxides, the gap in r²SCAN with a U missed measured ones by 0.5 eV on average, and was about as often too wide as too narrow.", "r²SCAN+U can choose the wrong magnetic order, or give one to a crystal that really has none.", "With a U, an order of the d orbitals can distort a crystal far more than it really does."], "caution": "The crystal's structure or ground state is in some doubt; see the notes after the results.", "values": {"filled_shells": {"V 3d": {"electrons_per_atom": 3.1, "centre_eV": -2.44, "lower_mark_eV": -6.3, "upper_mark_eV": -0.2}, "Si 3p": {"electrons_per_atom": 0.9, "centre_eV": -6.04, "lower_mark_eV": -6.8, "upper_mark_eV": -4.1}, "O 2p": {"electrons_per_atom": 5.2, "centre_eV": -4.38, "lower_mark_eV": -7.0, "upper_mark_eV": -2.6}}, "shares_within_0.3_eV_of_the_valence_band_top_percent": {"V 3d": 73, "O 2p": 24, "Si 3p": 1, "Ca 3d": 1, "the rest": 2}, "shares_within_0.3_eV_of_the_conduction_band_bottom_percent": {"V 3d": 86, "O 2p": 11, "Si 3p": 1, "Ca 3d": 1, "the rest": 1}, "shares_of_the_highest_filled_state_percent": {"V 3d": 69, "O 2p": 29, "the rest": 1}, "shares_of_the_lowest_empty_state_percent": {"V 3d": 89, "O 2p": 7, "Si 3p": 2, "the rest": 2}, "other_spins_edge_below_the_valence_band_top_eV": 2.19, "other_spins_edge_above_the_conduction_band_bottom_eV": 1.28, "top_and_bottom_have_opposite_spins": false}, "structure": {"cell": {"a": 10.438, "b": 10.456, "c": 10.463, "alpha": 109.35, "beta": 109.55, "gamma": 109.42}, "sites": [["Ca", "2i", 0.1234, 0.2468, 0.3733], ["Ca", "2i", 0.1233, 0.3751, 0.7495], ["Ca", "2i", 0.2504, 0.874, 0.6253], ["Ca", "2i", 0.2517, 0.3761, 0.1258], ["Ca", "2i", 0.3763, 0.1261, 0.2513], ["Ca", "2i", 0.3756, 0.7499, 0.1254], ["V", "1a", 0, 0, 0], ["V", "1b", 0, 0, 0.5], ["V", "1c", 0, 0.5, 0], ["V", "1d", 0.5, 0, 0], ["V", "1e", 0.5, 0.5, 0], ["V", "1f", 0.5, 0, 0.5], ["V", "1g", 0, 0.5, 0.5], ["V", "1h", 0.5, 0.5, 0.5], ["Si", "2i", 0.1247, 0.7499, 0.8754], ["Si", "2i", 0.125, 0.8757, 0.2509], ["Si", "2i", 0.2504, 0.1249, 0.8754], ["Si", "2i", 0.2499, 0.6251, 0.3752], ["Si", "2i", 0.3749, 0.6248, 0.7495], ["Si", "2i", 0.3755, 0.2503, 0.625], ["O", "2i", 0.0085, 0.2028, 0.1152], ["O", "2i", 0.0091, 0.3028, 0.8914], ["O", "2i", 0.0864, 0.7022, 0.6951], ["O", "2i", 0.0877, 0.8851, 0.3941], ["O", "2i", 0.1063, 0.6166, 0.4102], ["O", "2i", 0.1085, 0.9906, 0.697], ["O", "2i", 0.1162, 0.6078, 0.914], ["O", "2i", 0.118, 0.0106, 0.2067], ["O", "2i", 0.1944, 0.4908, 0.6067], ["O", "2i", 0.195, 0.2033, 0.5877], ["O", "2i", 0.2034, 0.5874, 0.1947], ["O", "2i", 0.2035, 0.1161, 0.009], ["O", "2i", 0.2956, 0.4906, 0.3837], ["O", "2i", 0.2974, 0.305, 0.9126], ["O", "2i", 0.305, 0.8925, 0.0084], ["O", "2i", 0.3054, 0.9117, 0.2972], ["O", "2i", 0.383, 0.5864, 0.8921], ["O", "2i", 0.3839, 0.2973, 0.4914], ["O", "2i", 0.3933, 0.8031, 0.5093], ["O", "2i", 0.3945, 0.0886, 0.8856], ["O", "2i", 0.41, 0.8033, 0.7945], ["O", "2i", 0.412, 0.1066, 0.615], ["O", "2i", 0.4904, 0.3836, 0.2943], ["O", "2i", 0.4905, 0.6081, 0.1963]], "relaxed_in": "r²SCAN+U (U = 1 eV on V)", "starting_structure": "a calculated one from the Materials Project"}, "ground_state": {"method": "r²SCAN+U", "program": "our DFT code", "energy_above_hull_meV_per_atom": 0, "magnetic_order": "ferromagnetic", "kind_of_order_is_decided_in_this_method": false}, "notes_on_the_results": {"notes": ["The remaining notes are on the crystal's structure and ground state.", "The crystal's structure is within 0.1 Å of space group Ia-3d.", "The crystal's relaxation began in space group Ia-3d with 80 atoms in the primitive cell, and didn't keep that symmetry.", "The magnetic order is undecided, since the lowest states are too close to rank with confidence.", "The gap depends on the order: in r²SCAN+U and on the same k-points, another state, with opposed spins and no net moment, has a gap that is 0.13 eV wider.", "The electrons with a U may settle in several states, and this is the lowest that a search found in this cell."]}, "run_times": {"this_property": ["Our DFT code, r²SCAN+U single point with density of states, 2 runs (80 atoms, 3×3×3 k-mesh, 7×7×7 k-mesh for the density of states, spin-polarised): 25 to 28 min each on 16 vCPUs (AMD EPYC).", "Of these, the runs added for the analysis of the shells (methods run: r²SCAN+U) used 6.7 vCPU-hours.", "Of these, the runs added for the analysis of the band edges (methods run: r²SCAN+U) used 7.4 vCPU-hours.", "A calculation may also rest on runs that weren't added for it."]}}